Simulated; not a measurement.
{"formula": "ZnMnSnF6", "space_group": "P-31c", "property": "orbital make-up of the electronic states", "method": {"name": "r²SCAN+U (U = 1.7 eV on Mn), with Löwdin's projections of the states", "program": "our DFT code", "known_error": "In our tests on eleven compounds of Cr to Ni, VASP's U, which acts on other orbitals than our DFT code's, gave the d states 1 to 9 points more of the valence edge, in one made the lowest empty state another band's, and moved the d states' centre up by up to 0.4 eV and the anion's p down by up to 0.6 in the five where those were compared, while another choice of orbitals often changes a share by 10 to 60% of itself."}, "notes": ["Our DFT code projects the states on free atoms' orbitals, made orthogonal by Löwdin's method, and our own script averages over energy, so counts and shares are approximate.", "A shell's centre is the mean energy of the middle 80% of its filled states, over all its element's atoms, and its marks are the means around their 10% and 90% points. Its count includes its share of the bonds, so a formally empty shell has one too.", "What a shell has below the lowest energy that is counted, as in the 2s bands of N, O and F, is left out, so its count can be short.", "In our tests against measurement (in arXiv:1505.05245 and arXiv:2007.11150), r²SCAN put the d states of Zn and Cd 1.6 to 3.2 eV too high.", "Energies are from the valence-band top, and states are counted down to −12 eV, or −17 for Zn 3d and Sn 5s. A shell may have gaps between its marks, so its centre is a mean and needn't be a level. Weight in a distant band can pull a mark far out, and the centre too.", "The U lowers the filled states of the shell that it acts on and raises the empty ones, so these figures depend on its size.", "The shares of the highest filled and the lowest empty state are means over any states that are degenerate with them. Those within 0.3 eV can differ, since a flatter band nearby can outweigh that state.", "The rest of the states lies in shells that aren't named, such as most elements' outer s, or in no orbital, as between the atoms. At the lowest empty state it is so large that the named shells are a poor description. Most metals' empty p shells aren't projected on, so their neighbours' counts and shares take in part of that weight.", "These states are calculated without spin–orbit coupling, which would split Sn 5p.", "The remaining notes are on the crystal's structure and ground state.", "In our tests on five chlorides and bromides, the gap in r²SCAN with a U was up to 1.5 eV too narrow. We have tested no fluoride, whose gap may be several eV too narrow.", "r²SCAN+U can choose the wrong magnetic order, or give one to a crystal that really has none."], "caution": "The crystal's structure or ground state is in some doubt; see the notes after the results.", "values": {"filled_shells": {"Zn 3d": {"electrons_per_atom": 10.0, "centre_eV": -5.0, "lower_mark_eV": -6.5, "upper_mark_eV": -2.9}, "Mn 3d": {"electrons_per_atom": 5.1, "centre_eV": -2.14, "lower_mark_eV": -5.4, "upper_mark_eV": -0.5}, "Sn 5s": {"electrons_per_atom": 1.9, "centre_eV": -3.78, "lower_mark_eV": -7.6, "upper_mark_eV": -0.7}, "Sn 5p": {"electrons_per_atom": 0.6, "centre_eV": -5.31, "lower_mark_eV": -6.6, "upper_mark_eV": -2.9}, "F 2p": {"electrons_per_atom": 5.7, "centre_eV": -4.78, "lower_mark_eV": -6.5, "upper_mark_eV": -2.9}}, "shares_within_0.3_eV_of_the_valence_band_top_percent": {"Mn 3d": 40, "F 2p": 37, "Sn 5s": 20, "Zn 3d": 1, "the rest": 1}, "shares_within_0.3_eV_of_the_conduction_band_bottom_percent": {"Sn 5p": 53, "F 2p": 8, "Sn 5s": 1, "the rest": 38}, "shares_of_the_highest_filled_state_percent": {"F 2p": 40, "Mn 3d": 34, "Sn 5s": 25, "the rest": 1}, "shares_of_the_lowest_empty_state_percent": {"Sn 5p": 53, "F 2p": 7, "the rest": 40}, "other_spins_edge_below_the_valence_band_top_eV": 0.59, "other_spins_edge_above_the_conduction_band_bottom_eV": 0.21, "top_and_bottom_have_opposite_spins": false}, "structure": {"cell": {"a": 5.462, "c": 10.104}, "sites": [["Zn", "2c", "1/3", "2/3", 0.25], ["Mn", "2d", "2/3", "1/3", 0.25], ["Sn", "2b", 0, 0, 0], ["F", "12i", 0.0118, 0.3645, 0.1401]], "relaxed_in": "r²SCAN+U (U = 1.7 eV on Mn)", "starting_structure": "a calculated one from the Alexandria database"}, "ground_state": {"method": "r²SCAN+U", "program": "our DFT code", "energy_above_hull_meV_per_atom": 58, "magnetic_order": "ferromagnetic", "kind_of_order_is_decided_in_this_method": false}, "notes_on_the_results": {"notes": ["The remaining notes are on the crystal's structure and ground state.", "The magnetic order is undecided, since the lowest states are too close to rank with confidence.", "The gap depends on the order: in r²SCAN+U and on the same k-points, another state, with opposed spins and no net moment, has a gap that is 0.27 eV wider."]}, "run_times": {"this_property": ["Our DFT code, r²SCAN+U single point with density of states (18 atoms, 108 k-points, 864-point k-mesh for the density of states, spin-polarised): 36 s on 16 vCPUs (AMD EPYC)."]}}